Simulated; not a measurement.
{"formula": "Ni13Al4Sb2Si2O28", "space_group": "C2/m", "property": "electric field gradients and quadrupole couplings", "method": {"name": "r²SCAN+U (U = 2.4 eV on Ni)", "program": "our DFT code", "known_error": "In our tests on 74 crystals, none a known magnet or with a U, 83 quadrupole couplings lay typically 10% from the measured ones, but small ones can be far off, and in four salts with nearly degenerate d orbitals Fe's Mössbauer splittings were mostly 1.6 to 3 times too large."}, "notes": ["The gradients are for atoms at rest. Vzz is the tensor's principal value of largest size. A coupling is the size of eQVzz/h, for the isotope's tabulated quadrupole moment Q (Stone, IAEA, INDC(NDS)-0833, 2021). A site's number counts its element's sites in the structure's order.", "Spin–orbit coupling is left out, which can move the gradients at and beside Sb. In our tests it moved some heavy elements' by next to nothing, and Bi's in Bi₂Se₃ by over half.", "The gradients are those of the magnetic state, whose order, uneven filling of the orbitals or slight distortion can give a site a gradient or an asymmetry that the structure's symmetry forbids. Where it makes a site's atoms differ, the largest is given. An NQR line leaves out the hyperfine field of that order, which would split it.", "The remaining notes are on the crystal's structure and ground state.", "In our tests on oxides of divalent Mn or Ni, the gap in r²SCAN with a U was mostly too narrow, by up to 1.8 eV.", "r²SCAN+U can choose the wrong magnetic order, or give one to a crystal that really has none."], "caution": "Some of these results are doubtful; see the notes after them.", "values": {"sites": {"Ni1": {"Vzz_1e21_V_per_m2": -0.66, "asymmetry": 0.64, "isotope": "61Ni", "quadrupole_coupling_size_MHz": 2.58, "highest_NQR_line_MHz": 1.37}, "Ni2": {"Vzz_1e21_V_per_m2": -2.23, "asymmetry": 0.06, "isotope": "61Ni", "quadrupole_coupling_size_MHz": 8.72, "highest_NQR_line_MHz": 4.36}, "Ni3": {"Vzz_1e21_V_per_m2": -2.31, "asymmetry": 0.1, "isotope": "61Ni", "quadrupole_coupling_size_MHz": 9.03, "highest_NQR_line_MHz": 4.52}, "Ni4": {"Vzz_1e21_V_per_m2": -5.42, "asymmetry": 0.99, "isotope": "61Ni", "quadrupole_coupling_size_MHz": 21.2, "highest_NQR_line_MHz": 12.2}, "Ni5": {"Vzz_1e21_V_per_m2": -3.17, "asymmetry": 0.92, "isotope": "61Ni", "quadrupole_coupling_size_MHz": 12.4, "highest_NQR_line_MHz": 7.04}, "Al": {"Vzz_1e21_V_per_m2": 1.89, "asymmetry": 0.1, "isotope": "27Al", "quadrupole_coupling_size_MHz": 6.68, "highest_NQR_line_MHz": 2.0}, "Sb": {"Vzz_1e21_V_per_m2": -6.39, "asymmetry": 0.87, "Vzz_axis": "at 14° to its shortest bond (to O)", "isotope": "121Sb", "quadrupole_coupling_size_MHz": 83.9, "highest_NQR_line_MHz": 22.7}, "Si": {"Vzz_1e21_V_per_m2": 0.93, "asymmetry": 0.15}, "O1": {"Vzz_1e21_V_per_m2": -8.17, "asymmetry": 0.56, "isotope": "17O", "quadrupole_coupling_size_MHz": 5.06, "highest_NQR_line_MHz": 1.44}, "O2": {"Vzz_1e21_V_per_m2": 3.46, "asymmetry": 0.5, "isotope": "17O", "quadrupole_coupling_size_MHz": 2.14, "highest_NQR_line_MHz": 0.615}, "O3": {"Vzz_1e21_V_per_m2": -5.49, "asymmetry": 0.13, "isotope": "17O", "quadrupole_coupling_size_MHz": 3.4, "highest_NQR_line_MHz": 1.02}, "O4": {"Vzz_1e21_V_per_m2": -4.4, "asymmetry": 0.96, "isotope": "17O", "quadrupole_coupling_size_MHz": 2.73, "highest_NQR_line_MHz": 0.726}, "O5": {"Vzz_1e21_V_per_m2": 2.06, "asymmetry": 0.96, "isotope": "17O", "quadrupole_coupling_size_MHz": 1.28, "highest_NQR_line_MHz": 0.339}, "O6": {"Vzz_1e21_V_per_m2": 5.4, "asymmetry": 0.27, "isotope": "17O", "quadrupole_coupling_size_MHz": 3.34, "highest_NQR_line_MHz": 0.989}, "O7": {"Vzz_1e21_V_per_m2": 6.47, "asymmetry": 0.4, "isotope": "17O", "quadrupole_coupling_size_MHz": 4.0, "highest_NQR_line_MHz": 1.17}, "O8": {"Vzz_1e21_V_per_m2": 6.55, "asymmetry": 0.43, "isotope": "17O", "quadrupole_coupling_size_MHz": 4.05, "highest_NQR_line_MHz": 1.18}}}, "structure": {"cell": {"a": 5.371, "b": 22.493, "c": 8.696, "beta": 100.6}, "sites": [["Ni", "2a", 0, 0, 0], ["Ni", "4g", 0, 0.2872, 0], ["Ni", "4g", 0, 0.4279, 0], ["Ni", "8j", 0.2168, 0.1439, 0.6405], ["Ni", "8j", 0.222, 0.4305, 0.6454], ["Al", "8j", 0.2229, 0.2852, 0.6728], ["Sb", "4g", 0, 0.1402, 0], ["Si", "4i", 0.2349, 0, 0.6892], ["O", "4i", 0.068, 0, 0.3545], ["O", "4i", 0.3108, 0, 0.8795], ["O", "8j", 0.1066, 0.2773, 0.3652], ["O", "8j", 0.1555, 0.4401, 0.3848], ["O", "8j", 0.1675, 0.1492, 0.3996], ["O", "8j", 0.196, 0.2096, 0.1172], ["O", "8j", 0.1989, 0.0749, 0.1194], ["O", "8j", 0.2204, 0.3565, 0.1223]], "relaxed_in": "r²SCAN+U (U = 2.4 eV on Ni)", "starting_structure": "a calculated one from the Materials Project"}, "ground_state": {"method": "r²SCAN+U", "program": "our DFT code", "energy_above_hull_meV_per_atom": 40, "magnetic_order": "ferrimagnetic", "kind_of_order_is_decided_in_this_method": false}, "notes_on_the_results": {"notes": ["By Löwdin's projections, Sb's p orbital along the axis of Vzz holds 0.60 electrons, and the two across it 0.59 each on average. These counts move charge from anions to cations, so they compare only between sites with like neighbours, and to about 0.03 electron. In our tests an imbalance of under 0.2 electron followed the gradient poorly.", "The gradient at Ni1, Ni2, Ni3, Ni4 and Ni5 is less sure than the known error says. In our repeats of gradients over 0.3 × 10²¹ V/m² that passed our other checks, our DFT code's and VASP's sizes differed by over a quarter at 17 of 48 sites of Ni and 12 of 44 of Ir, against 4% of all others.", "Where the asymmetry is near 1, Vzz's sign and axis say little.", "The remaining notes are on the crystal's structure and ground state.", "The magnetic order is undecided, since the lowest states are too close to rank with confidence.", "The electrons with a U may settle in several states, and this is the lowest that a search found in this cell."]}, "run_times": {"this_property": ["Our DFT code, r²SCAN+U single point with electric field gradients (49 atoms, 80 k-points, spin-polarised): 3.4 min on 16 vCPUs (AMD EPYC).", "Our DFT code, r²SCAN+U single point (49 atoms, 80 k-points, spin-polarised): 3.8 min on 16 vCPUs (AMD EPYC).", "Together these used 1.9 vCPU-hours."]}}